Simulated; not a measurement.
{"formula": "Ag3Hf2F14", "space_group": "P-1", "property": "altermagnetism and spin splitting", "method": {"name": "r²SCAN", "program": "dft", "known_error": "Its classing of a given order agreed with a second analysis for all 137 antiferromagnets in our tests, so it is as sure as the calculated order and structure."}, "notes": ["The values leave out spin–orbit coupling.", "The remaining notes are on the crystal's structure and ground state.", "r²SCAN can choose the wrong magnetic order, or give one to a crystal that really has none."], "caution": "The crystal's structure or ground state is in some doubt; see the notes after the results.", "values": {"is_altermagnet": false, "largest_spin_moment_within_a_sphere_μB": 0.62}, "structure": {"cell": {"a": 5.635, "b": 5.688, "c": 9.214, "alpha": 87.82, "beta": 88.52, "gamma": 71.94}, "sites": [["Ag", "1a", 0, 0, 0], ["Ag", "2i", 0.1835, 0.1924, 0.6077], ["Hf", "2i", 0.4052, 0.4063, 0.2138], ["F", "1b", 0, 0, 0.5], ["F", "1e", 0.5, 0.5, 0], ["F", "2i", 0.157, 0.2852, 0.1264], ["F", "2i", 0.1591, 0.5097, 0.3899], ["F", "2i", 0.1722, 0.7639, 0.1728], ["F", "2i", 0.31, 0.8965, 0.8573], ["F", "2i", 0.3582, 0.4214, 0.712], ["F", "2i", 0.4966, 0.8599, 0.6184]], "relaxed_in": "r²SCAN", "starting_structure": "a measured one from the Crystallography Open Database"}, "ground_state": {"method": "r²SCAN", "program": "dft", "energy_above_hull_meV_per_atom": 25, "magnetic_order": "antiferromagnetic"}, "notes_on_the_results": {"notes": ["In the calculated order, spins are opposed in all of the Ag1–Ag2 pairs at 3.94 Å and in none of the Ag2–Ag2 pairs at 3.96 Å. An element's sites are numbered as they come in the structure. The real crystal's pattern can be another.", "It isn't an altermagnet, since a translation takes one spin's atoms to the other's, which makes the two spins' bands the same at every k-point. None of the orders that were searched is one.", "The remaining notes are on the crystal's structure and ground state.", "The crystal's relaxation began in space group C2/m with 19 atoms in the primitive cell, and didn't keep that symmetry.", "Without a U, the gap in r²SCAN of a compound with moments on an open d shell can be several times too narrow."]}}